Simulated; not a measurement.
{"formula": "BaAs2O6", "space_group": "C2/c", "property": "point defect", "of": {"defect": "interstitial H"}, "method": {"name": "DD-RSH-CAM supercell at one k-point, with the atoms held where r²SCAN left them after a search in PBEsol, and corrected for its size", "program": "VASP 6.6.1, with our DFT code for the band gap and the permittivities, and pydefect 0.10.1 for the correction", "known_error": "This sort of defect wasn't checked systematically, but donors' levels deeper than 0.1 eV were 0.4 eV from measured ones on average, and anion vacancies' 0.2 eV."}, "notes": ["Charges from +1 to −1 were calculated, in a supercell of 72 atoms whose images lie 9.8 Å apart. There, at one mean-value k-point, away from Γ, VASP relaxed eleven defect structures with PBEsol, and then, with r²SCAN, the best at each charge that the defect held. A relaxation stops, often at its first step in the second functional, once it is predicted to gain under 4 meV more in the first or 8 meV in the second, and that gain is counted. One that runs out of steps may have up to 50 meV left. The size correction (after Kumagai and Oba) uses a static permittivity of 9.1 to 10.0 by axis.", "VASP then ran DD-RSH-CAM on four of the defect's structures and on the perfect cell, with the atoms held. Those are the states that were stable in r²SCAN or might become so, and the hybrid hasn't tested any other charge. The valence-band top is the perfect cell's highest level, moved by r²SCAN's step from its k-point to the true top, and the gap of 7.2 eV is DD-RSH-CAM's by our DFT code. DD-RSH-CAM's share of exact exchange falls from 100% at short range to 32% at long range, which is the inverse of the crystal's electronic permittivity, and is half way between at 0.3 Å.", "Only its likeliest places were calculated, so a lower one may have been missed. Only the nearest neighbours are listed, so longer bonds may be left out.", "In our tests on nine oxides of Zn, Cd or main-group metals, DD-RSH-CAM's gap was always wider than the measured one, by 0.7 eV on average. So this gap may be too wide, and levels may lie nearer one edge or both than is given.", "The remaining notes are on the crystal's structure and ground state.", "A real form can lie above another if it is made at high pressure or temperature. DFT can also misrank two forms, as r²SCAN puts rutile above anatase, and hcp Co above bcc.", "The gap in r²SCAN is typically 20 to 30% too narrow, by our tests."], "caution": "Some of these results are doubtful; see the notes after them.", "values": {"host_band_gap_eV": 7.16, "stable_charges": [1, -1], "transition_levels": [{"charges": "+1/-1", "above_valence_band_eV": 5.08, "below_conduction_band_eV": 2.08}]}, "structure": {"cell": {"a": 7.358, "b": 17.848, "c": 4.991, "beta": 128.47}, "sites": [["Ba", "4e", 0, 0.1442, 0.25], ["As", "4e", 0, 0.5344, 0.25], ["As", "4e", 0, 0.6878, 0.25], ["O", "8f", 0.1443, 0.2678, 0.6459], ["O", "8f", 0.1776, 0.4695, 0.6059], ["O", "8f", 0.1834, 0.3844, 0.0374]], "relaxed_in": "r²SCAN", "starting_structure": "a calculated one from the Materials Project"}, "ground_state": {"method": "r²SCAN", "program": "our DFT code", "energy_above_hull_meV_per_atom": 10, "magnetic_order": "none"}, "notes_on_the_results": {"notes": ["As the Fermi level rises through the gap, the defect's charge goes from +1 to −1. (+1/−1) lies 5.08 eV above the valence-band top and 2.08 eV below the conduction-band bottom. It takes more than one electron at once (negative U), and there the charge 0 lies 0.42 eV higher.", "Counting from the valence-band top, the study from r²SCAN's energies, in HSE06's gap of 5.0 eV, has (+1/−1) at 3.39 eV. That puts (+1/−1) 1.61 eV below HSE06's conduction-band bottom.", "At a charge of +1, it has 1 O at 1.04 Å. At a charge of −1, it has 1 O at 1.00 Å, and one O atom has moved 1.0 Å towards it.", "At a charge of −1, DD-RSH-CAM leaves a force of 1.7 eV/Å, net of any in the perfect cell, on an atom, so that state might gain up to some tenths of an eV by relaxing.", "In r²SCAN the lowest state at a charge of −1 came from the proton's own structure, and lies 0.65 eV below the best from the other starting structures. From +1 to that state the H stays bonded to O, and one As–O bond lengthens from 1.69 to 2.09 Å.", "The remaining notes are on the crystal's structure and ground state.", "The crystal lies 10 meV per atom above another structure of this formula, one built by analogy with a form of SrAs₂O₆, in space group P6_3/mcm."]}, "run_times": {"this_property": ["Our DFT code, r²SCAN DFPT permittivity and Born charges with their ground state (18 atoms, 36 k-points, further k-points of its own for the field's response): 17 s on 16 vCPUs (AMD EPYC).", "Our DFT code, RPA@r²SCAN dielectric matrix at one q-point with its ground state (18 atoms, 3 k-points, 1,070 empty bands, 150 eV screening cutoff): 24 s on 16 vCPUs (AMD EPYC).", "Our DFT code, DD-RSH-CAM single point (18 atoms, 24 k-points): 54 s on 16 vCPUs (AMD EPYC).", "Our DFT code, r²SCAN single point (18 atoms, 36 k-points): 9 s on 4 vCPUs (AMD EPYC).", "Our DFT code, HSE06 single point (18 atoms, 24 k-points): 38 s on 16 vCPUs (AMD EPYC).", "Our DFT code, r²SCAN single point with band energies (18 atoms, 72 k-points, bands at 4 k-points): 16 s on 4 vCPUs (AMD EPYC).", "Our DFT code, r²SCAN DFPT Γ-point phonons, permittivity and Born charges with their ground state (18 atoms, 36 k-points, further k-points of its own for the field's response): 40 s on 16 vCPUs (AMD EPYC).", "pydefect, finite-size charge corrections, 15 runs: 2 to 3 s each on 4 vCPUs, summing to 31 s.", "Its runs, timed or not, include those on the perfect crystal, and the semilocal search for the defect's structures."]}}